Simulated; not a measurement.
{"film": "Ni2Al3", "face": "Ni₂Al₃(10-11)", "precursor": "Ni(PF3)4", "co_reactants": ["Al(C2H5)3"], "about": "A calculated cycle of thermal atomic layer deposition (ALD), in growth on one face of the film itself, so it says nothing of nucleation on another material. Its values are calculated, and use a measurement only where they say so. The precursor and the process may never have been tried, and volatility wasn't calculated. * marks an adsorbed species, (g) a gas and (s) a solid. Formulas show which atoms are joined, and no multiple bonds.", "caveat": "In rev-vdW-DF2's tests of this slab with Cl, CO and an adatom, a finer k-mesh than the energies' moved an energy of adsorption by up to 0.01 eV (0.9%), a wider cell (where the site was the same) by 0.01 eV (0.9%), and more held layers by 0.04 eV (2.9%), where the percentages are of those energies' mean size.", "series": ["Thermal ALD on Ni₂Al₃(10-11) with Al(C2H5)3, in which the metal's precursor changes", "Thermal ALD on Ni₂Al₃(10-11) from Ni(PF3)4, in which the co-reactant changes", "Thermal ALD from Ni(PF3)4 and Al(C2H5)3, in which the film or its face changes"], "conditions": "Ni(PF3)4 at 10 Pa for 2 s, then Al(C2H5)3 at 100 Pa for 10 s, each followed by 5 s in vacuum. Single Al(C2H5)3 units are in equilibrium with larger molecules, which are taken to land as such units with no barrier.", "method": {"slab": "The slab was cut from the crystal at rev-vdW-DF2's lattice (a = 4.023, c = 4.895 Å), and is 8.5 Å thick, with its lowest 56% of atoms held and Al outermost. In rev-vdW-DF2 it had the lowest surface energy of 27 endings of 9 low-index faces that aren't polar, each in its smallest cell, at chemical potentials midway between those of the film's equilibria with its two neighbouring solids.", "dft": "Plane-wave PAW DFT in our DFT code. Each adsorbed fragment and each step was calculated alone on a slab about 11 to 14 Å wide. Learned potentials proposed poses and paths, and rev-vdW-DF2 gave the structures and the adsorbates' harmonic vibrations. r²SCAN+rVV10, optB88-vdW and RPBE are single points on those. optB88-vdW is close kin to rev-vdW-DF2, so their agreement shows little. RPBE has no dispersion, and can leave a molecule unbound on those structures, which acts as a false barrier to its landing, so its kinetics means little for bulky precursors.", "network": "The steps were listed by rule: the loss of each ligand, the scissions of small fragments, chosen transfers of H and of ligands, and the ways to volatile products. A step outside that list may be faster. A metal complex or silane that any of our cycles doses is taken only in the pose in which it lands, even where a step makes it on the face. Some have a form that is lower by 0.2 to about 2 eV, so such a step can be far too slow. No step here joins C* to C2*, which can matter. The co-reactant by itself runs on all this cycle's steps, which depend on the precursor's ligands, so its own deposit, and whether growth counts as self-limited, can differ greatly between cycles on one face.", "rates": "Harmonic transition-state theory, on the adsorbates' own modes less a saddle's lowest, with those under 50 cm⁻¹ raised to that, and ideal gases with their full entropy. There's no tunnelling, and equivalent paths count once. Diffusion and a molecule's landing in its adsorbed state are assumed to have no barrier. An atom joins or leaves a solid, with no barrier, as a bare adatom. On a flat face a lone one usually lies well above the solid, so the last ligand may leave more easily at a real step or island. A metal atom can also do so with one of the face's O, as at a kink, and in a further run with one halogen. Either can give etching, which may or may not be real. Where DFT's layers of a compound film's own elements, or of Al or Zn, gather into islands, atoms also pass straight between those and the solids, which can speed etching as well as growth, though a step's values are a lone adatom's. Other atoms first have to leave theirs.", "simulation": "Our own mean-field rate equations, with 15 sites a nm² and nothing fitted to measurements, ran from the clean face for up to 100 cycles. Residues can go on building up for thousands, so even a growth that isn't marked as still changing may later fall, or stop. By-products never return, one with a metal, Si or B but no C or H leaves no faster than its vapour pressure in that functional allows (where it isn't also a reactant, and the calculated solids and 100 Pa of O2 can make it up; RPBE's is often many powers of ten above the others', and can give false etching), and the face keeps its structure. In a cycle, residues stay on top and block the face, and a solid that their chemical potentials favour is only noted. The precursor was also run by itself, on the steps that all its cycles on this face share, and once more with its metal's carbides, nitrides, oxides and phosphides free to grow and one atomic layer of the film within reach. Any carbon of its own can also become graphite, with no barrier, in a third such run, and in no other. In those three its own O, and its N except on a nitride, are crowded as its other fragments are. No other solid has a surface of its own, so the model can miss the growth of an oxide that ends a real window. The cycles ended sooner only where they repeated exactly, or were very slow to integrate. Any others are marked as still changing if their deposit varied by over 5% plus 0.005 atoms a nm² in the last 30, unless they swing. A swing's mean can depend on the time steps. The metal and each calculated compound of the film's two elements can grow, with no barrier to nucleation or to mixing, though a bare metal atom reaches a compound only through its pure solid, and one atomic layer of the earlier film can react in each cycle, or in the whole of a reactant's run by itself. Many windows rest on that depth. Bare foreign adatoms that are under 1e-20 a site name no solid, unless the face also holds islands of them, or bare carbon chains.", "crowding": "A fragment's binding weakens as in DFT's layers of it, or of one with the same two or more atoms other than H, and steeply beyond the densest, which a small cell can make too sharp for a large ligand. Any other, and NH3, is raised by the layer's spreading pressure times its van der Waals footprint, and if it's volatile by at most its binding. Any attraction in DFT's layers is left out, unless single atoms gather into islands. A gas with a calculated vapour pressure counts as volatile above 1e-4 Pa, a sharp switch that can itself start or stop the growth. Only this cycle's own layers lend their curves, so another cycle on this face may crowd the same fragment differently. A molecule that may lie on top of the layer takes almost no room, so one that evaporates slowly can pile up past a layer. A metal complex's saddle is raised as its reactants are, and any other by the mean of its two sides. There are no hydrogen bonds between unlike species, so NH3 and H2O are hindered too much. In 5678 of our rev-vdW-DF2 calculations of a fragment or a saddle in a layer of another, made after this rule was chosen, the mean rise was 0.52 eV, and 0.80 eV by this rule, whose mean error was 0.50 eV (77% of the rises' mean size). 40% of those layers were of O, CO, Cl or F, and 75% on pure metals. A full layer can jam, since a step's products need their whole size in it, which can give a false lack of growth. Growth can be very sensitive to those sizes: making one residue 7% smaller cut one cycle's a hundredfold, and giving fragments that differ only in H their own sizes, in place of one, moved some onsets by over 200 K, in several functionals alike. The model also assumes that H crowds only H, that bare metal atoms crowd only each other, that a co-reactant's own O, N, halogen, Si, B, Al or Zn species crowd only each other (but for O beside a halide or oxide precursor), and that all the rest crowd each other. In DFT's layers those groups do crowd each other. The assumption stands in for a real layer's defects and for reactions on top of it, so the groups' amounts can add up to more than a real face holds. One further run has a single group."}, "checks_against_measurements": ["This model missed our pass mark against published processes (70% of each outcome right, and temperatures within 50 K, better than guessing their median and 75% in order). So did an earlier version, whose cases guided its changes. It ran at its own doses, on flat faces, and is fitted to no case, but wasn't built blind to any. Growth counted, self-limited or not, at any temperature that the paper tried, unless one foreign solid stayed favoured. The figures are rev-vdW-DF2's. Its new cases are too few for a pass. Of 6 processes that grew the metal, it grew it in 3, but all of those are just old cases with one more dose. In 6 that grew an oxide or a nitride, it grew no metal, but nothing else either. For 7 precursors, its temperatures of decomposition were a mean 219 K from the published ones (42% of the absolute temperature; +162 K with its sign), or 120 K (23%; +40 K) if their carbon can become graphite, against 85 K for guessing their median. Many of the published ones are only upper bounds, and one is disputed. On the old cases, which are no test of the changes, it grew the metal in 19 of the 24 that did (RPBE in 4, and rev-vdW-DF2 in 2 if every adsorbate crowds every other), and wrongly in 3 of the 11 that didn't. It was off by 78 K (16%; +58 K) in 18 lowest reported temperatures of growth, against 47 K for guessing, and by 267 K (50%; +255 K) in 8 of decomposition, or 126 K (24%; +37 K) with graphite, against 86 K. Temperatures outside 50 to 650 °C count as those ends, and without graphite 9 of the 15 precursors didn't decompose below 650 °C. Most of the processes that grew the metal burn the ligands of Ru, Rh or Ir, and none confirms the model's growth from a chloride, or of a silicide or an aluminide.", "The model also missed our pass mark on published processes for Co, Cu, Ni, Pt, W and four nitrides, with no silicide or aluminide among them. They were listed beforehand, but the model was then changed after runs on closely related cycles, and a few weren't calculated. In rev-vdW-DF2 it grew the metal in 13 of 15 that did (7 if every adsorbate crowds every other, and 4 in RPBE), though two of those were only a Cu precursor's own decomposition. The count stayed at 13 until more of nitrogen's steps were added, which made it 14, but that came after these results had been seen, so the gain is no test. It grew the metal in just 2 of 12 more that had been set aside as poorer tests. It grew a conducting nitride in 2 of 10 that did, and only from 450 °C. Of 28 that gave an oxide, another nitride or nothing, it wrongly grew the conductor in 11 (4 with that crowding), and nothing in 14. With O₂ or O₃ as the only co-reactant, all 12 processes of Co, Cu, Ni and W really gave oxides, but it gave the metal in 7. It was off by a mean 122 K (23% of the absolute temperature; +89 K with its sign) in 11 lowest reported temperatures of growth, most of all on the nitrides, against 79 K for guessing their median. In 11 temperatures of decomposition, many only bounds and none on Cu or Ni, it was off by 264 K (51%; +264 K), or 135 K (26%; +84 K) with graphite, against 66 K. Those figures count as 650 °C the 2 that didn't grow below that, and the 7 that didn't decompose (1 with graphite).", "Against the tabulated enthalpies of 26 whole reactions of 12 precursors (halides, carbonyls and RuO₄), for each molecule of precursor, the mean absolute error was 1.57 eV (47% of the mean size) in rev-vdW-DF2, 1.59 (47%) in r²SCAN+rVV10, 1.94 (57%) in optB88-vdW and 1.76 (52%) in RPBE. Every one was too far uphill in every method, so the methods' spread doesn't show this error. VASP repeated three of them in all but RPBE, and was a further 0.05 to 0.36 eV uphill (2% to 13% of the error). In rev-vdW-DF2, 93 differences between them of over 0.3 eV (5.1 on average) were 15% off, and 95% had the right sign. So rev-vdW-DF2 missed our pass mark (0.5 eV and 15%). For 3 that burn two precursors' ligands, the mean absolute error was 5.53 eV (8.9% of the mean size) in rev-vdW-DF2, 4.46 (7.1%) in r²SCAN+rVV10, 5.67 (9.1%) in optB88-vdW and 4.88 (7.8%) in RPBE. So rev-vdW-DF2 missed our pass mark (the same).", "Against 15 barriers of small molecules on Ru, Rh, Ir and NiAl, derived from measurements (three are those of functionals that match molecular beams, one of them RPBE), the mean absolute error was 0.41 eV (46% of the mean size) in rev-vdW-DF2, 0.50 (55%) in r²SCAN+rVV10, 0.35 (39%) in optB88-vdW and 0.16 (18%) in RPBE. On average rev-vdW-DF2 put the 7 from the gas 0.56 eV (77%) too low, the 5 splittings on the surface 0.29 eV (31%) too low and the 3 recombinations 0.28 eV (22%) too high. In rev-vdW-DF2, 29 differences between them of over 0.2 eV (0.87 on average) were 58% off, and 86% had the right sign. So rev-vdW-DF2 missed our pass mark (0.2 eV and 25%, with differences under 50% off and 85% right in sign). RPBE met it. Trends between faces are barely tested. No measured case had a halogen, a precursor or a large ligand, or was on Mo or a silicide.", "Against 9 binding energies of H, O and small molecules on Ru, Rh and Ir, derived from measurements, the mean absolute error was 0.33 eV (29% of the mean size) in rev-vdW-DF2, 0.49 (43%) in r²SCAN+rVV10, 0.33 (29%) in optB88-vdW and 0.29 (25%) in RPBE. In rev-vdW-DF2, all of them were too strong. RPBE's error is mostly that of NH₃ and two alkanes, which it binds too weakly or not at all. In rev-vdW-DF2, 7 differences between them of over 0.2 eV (0.61 on average) were 25% off, and 100% had the right sign. So rev-vdW-DF2 missed our pass mark (0.2 eV and 25%, with differences under 50% off and 85% right in sign). Trends between faces are barely tested. No measured case had a halogen, a precursor or a large ligand, or was on Mo or a compound."], "this_network": {"fragments": 43, "steps": {"with a saddle": 48, "with no saddle on their lowest proposed path": 3, "with an estimated top": 1, "dropped, since a fragment of theirs falls apart by itself": 2}, "layers": 13}, "how_steps_are_given": "Each functional's list is the reaction energy and the barrier (electronic, in eV), and log10 of the rate constant per second at 200, 300 and 400 °C. All are for the bare face, and count from reactants that lie apart, so crowding changes them. A rate is the constant times each reactant's coverage, and a landing's is for one site at its dose's pressure. The bonds and the prefactor are rev-vdW-DF2's, and the prefactor goes with the electronic barrier at 300 °C. The lists of fastest steps rank only scissions, chosen transfers and desorption, and not additions or most other reverse steps, which may be faster.", "cycle": {"simulation": "rev-vdW-DF2's at 400 °C", "outcome": "the cycles deposit an excess of the co-reactant's metal, with solid C favoured; the co-reactant by itself, from the clean face, goes on depositing its own metal", "route": "A closed route for one unit of film, which doesn't run at any useful rate. It's pieced together from the commonest steps in any of that simulation's cycles, with a preference for taking up a co-reactant and for ordinary by-products.", "net": {"reaction": "2 Ni(PF3)4(g) + 3 Al(C2H5)3(g) → Ni2Al3(s) + 8 PF3(g) + 9 C2H4(g) + 9/2 H2(g)", "electronic energy, and free energy at 200, 300 and 400 °C with each gas at 1 bar, in eV": {"rev-vdW-DF2": [8.66, -4.01, -6.28, -8.52], "r²SCAN+rVV10": [11.05, -1.62, -3.89, -6.13], "optB88-vdW": [8.8, -3.87, -6.14, -8.38], "RPBE": [6.87, -5.8, -8.07, -10.31]}, "agreement": "The functionals agree on the sign at 300 °C, where they differ by up to 4.18 eV, or 69% of its mean size.", "by_other_methods": {"about": "Enthalpy at 298 K, partly from measurement. The gases and the solid's free atoms are in each method, in Gaussians, with rev-vdW-DF2's vibrations. The atoms condense by their elements' measured enthalpies of sublimation (CRC Handbook, 2000), and a compound forms from its elements in rev-vdW-DF2. It has no spin–orbit coupling, whose lowering of a heavy atom would put deposition further downhill. No rate or simulation uses it. Against the tabulated enthalpies of 12 reductions of gaseous halides and oxides by H₂, the mean absolute error was 0.46 eV (20% of the mean size) in ωB97M-V, 0.55 (23%) in ωB97M(2) and 0.35 (15%) in CCSD(T). So ωB97M-V missed our pass mark (0.5 eV and 15%). On the 26 reactions by which the slabs' methods were checked, the mean absolute error was 0.72 eV (21% of the mean size) in ωB97M-V, 0.85 (25%) in ωB97M(2) and 0.32 (9.4%) in CCSD(T). On the 3 that burn ligands, the mean absolute error was 1.68 eV (2.7% of the mean size) in ωB97M-V, 1.68 (2.7%) in ωB97M(2) and 0.32 (2.1%) in CCSD(T) (on the 1 that gave a value). No scored case had Rh or Ir. The double hybrid ωB97M(2) can break down on Ni and Co complexes: it gives 4.0 eV for Ni(CO)4 → Ni + 4 CO, over twice CCSD(T)'s 1.9. No scored case had Co.", "enthalpy_at_25_°C_eV": {"CCSD(T)": 7.45, "ωB97M-V": 6.54, "ωB97M(2)": 11.9}}}, "doses": [{"dose": "Ni(PF3)4", "sum": "2 Ni(PF3)4(g) + 3 Al* → Ni2Al3(s) + 8 PF3(g)", "steps": [{"step": "Ni(PF3)4(g) → Ni(PF3)4*", "times": "2", "rev-vdW-DF2": [-0.5, 0.0, 3.6, 3.6, 3.3], "r²SCAN+rVV10": [-0.57, 0.0, 3.6, 3.6, 3.5], "optB88-vdW": [-0.68, 0.0, 3.6, 3.6, 3.5], "RPBE": [0.2, 0.2, -3.0, -2.4, -2.0]}, {"step": "Ni(PF3)4* → Ni(PF3)3* + PF3*", "times": "2", "note": "Its top isn't a converged saddle, but is held where a learned potential's was.", "rev-vdW-DF2": [-2.36, 5.4, 6.7, 7.6], "r²SCAN+rVV10": [-2.32, 0.97, 3.2, 4.9, 6.1], "optB88-vdW": [-2.4, 0.68, 6.4, 7.5, 8.3], "RPBE": [-1.64, 1.47, -2.0, 0.6, 2.4], "log10_prefactor": 13.5}, {"step": "Ni(PF3)3* → Ni(PF3)2* + PF3*", "times": "2", "note": "Its lowest proposed path had no saddle. Any further barrier is the height of a pose on that path over the lowest one.", "rev-vdW-DF2": [-2.0, 0.03, 12.8, 12.9, 13.0], "r²SCAN+rVV10": [-2.06, 0.0, 13.0, 13.1, 13.1], "optB88-vdW": [-2.03, 0.05, 12.5, 12.7, 12.8], "RPBE": [-1.81, 0.2, 11.0, 11.4, 11.7], "log10_prefactor": 13.2}, {"step": "Ni(PF3)2* → Ni(PF3)* + PF3*", "times": "2", "rev-vdW-DF2": [-0.39, 1.09, 1.4, 3.4, 4.8], "r²SCAN+rVV10": [-0.04, 1.28, -0.7, 1.7, 3.4], "optB88-vdW": [-0.48, 1.08, 1.4, 3.4, 4.8], "RPBE": [-0.28, 1.17, 0.5, 2.6, 4.1], "bonds_at_the_saddle": "Ni–P 2.61 Å", "log10_prefactor": 12.9}, {"step": "Ni(PF3)* → Ni* + PF3*", "times": "2", "rev-vdW-DF2": [-0.16, 0.94, 3.2, 4.9, 6.1], "r²SCAN+rVV10": [0.12, 1.12, 1.4, 3.4, 4.8], "optB88-vdW": [-0.28, 0.9, 3.7, 5.3, 6.5], "RPBE": [0.01, 0.95, 3.1, 4.9, 6.1], "bonds_at_the_saddle": "Ni–P 2.98 Å", "log10_prefactor": 13.2}, {"step": "PF3* → PF3(g)", "times": "8", "rev-vdW-DF2": [1.82, 1.82, -2.6, 0.6, 2.9], "r²SCAN+rVV10": [1.93, 1.93, -3.8, -0.3, 2.0], "optB88-vdW": [1.91, 1.91, -3.5, -0.1, 2.2], "RPBE": [1.19, 1.19, 4.1, 6.1, 7.6], "log10_prefactor": 16.6}, {"step": "Ni* → Ni(s)", "times": "2", "reaction_energy_eV": {"rev-vdW-DF2": 0.06, "r²SCAN+rVV10": -0.2, "optB88-vdW": 0.13, "RPBE": 0.2}}, {"step": "2/3 Ni(s) + Al* → 1/3 Ni2Al3(s)", "times": "3", "reaction_energy_eV": {"rev-vdW-DF2": -0.96, "r²SCAN+rVV10": -1.05, "optB88-vdW": -0.91, "RPBE": -0.89}}]}, {"dose": "Al(C2H5)3", "sum": "3 Al(C2H5)3(g) → 3 Al* + 9 C2H4(g) + 9/2 H2(g)", "steps": [{"step": "Al(C2H5)3(g) → Al(C2H5)2* + C2H5*", "times": "3", "note": "No minimum was found for Al(C2H5)3*, whose pieces stand for it.", "rev-vdW-DF2": [-2.13, 0.0, 4.9, 4.8, 4.8], "r²SCAN+rVV10": [-2.35, 0.0, 4.9, 4.8, 4.8], "optB88-vdW": [-2.16, 0.0, 4.9, 4.8, 4.8], "RPBE": [-1.03, 0.0, 4.9, 4.8, 4.8]}, {"step": "Al(C2H5)2* → Al(C2H5)* + C2H5*", "times": "3", "rev-vdW-DF2": [-0.64, 0.02, 12.1, 12.2, 12.2], "r²SCAN+rVV10": [-0.6, 0.07, 11.6, 11.7, 11.8], "optB88-vdW": [-0.69, 0.0, 12.3, 12.3, 12.3], "RPBE": [-0.8, 0.0, 12.4, 12.4, 12.4], "bonds_at_the_saddle": "Al–C 2.49 Å", "log10_prefactor": 12.3}, {"step": "Al(C2H5)* → Al* + C2H5*", "times": "3", "rev-vdW-DF2": [-0.3, 0.7, 5.5, 6.7, 7.6], "r²SCAN+rVV10": [-0.27, 0.79, 4.5, 6.0, 7.0], "optB88-vdW": [-0.3, 0.75, 5.0, 6.3, 7.3], "RPBE": [-0.11, 0.97, 2.7, 4.5, 5.7], "bonds_at_the_saddle": "Al–C 2.43 Å", "log10_prefactor": 12.9}, {"step": "C2H5* → C2H4* + H*", "times": "9", "rev-vdW-DF2": [-0.2, 1.25, 0.9, 3.0, 4.5], "r²SCAN+rVV10": [-0.19, 1.35, -0.2, 2.1, 3.7], "optB88-vdW": [-0.26, 1.23, 1.1, 3.2, 4.6], "RPBE": [-0.14, 1.29, 0.4, 2.6, 4.2], "bonds_at_the_saddle": "C–H 2.02 Å", "log10_prefactor": 14.0}, {"step": "C2H4* → C2H4(g)", "times": "9", "rev-vdW-DF2": [1.66, 1.66, -0.6, 2.4, 4.4], "r²SCAN+rVV10": [1.77, 1.77, -1.8, 1.4, 3.6], "optB88-vdW": [1.71, 1.71, -1.1, 2.0, 4.1], "RPBE": [1.17, 1.17, 4.6, 6.7, 8.1], "log10_prefactor": 16.9}, {"step": "2 H* → H2*", "times": "9/2", "rev-vdW-DF2": [0.8, 1.05, 2.4, 4.2, 5.6], "r²SCAN+rVV10": [0.92, 1.19, 0.9, 3.0, 4.5], "optB88-vdW": [0.87, 1.13, 1.5, 3.5, 5.0], "RPBE": [0.73, 1.05, 2.3, 4.2, 5.6], "bonds_at_the_saddle": "H–H 0.92 Å", "log10_prefactor": 13.4}, {"step": "H2* → H2(g)", "times": "9/2", "rev-vdW-DF2": [0.05, 0.05, 11.5, 11.4, 11.3], "r²SCAN+rVV10": [0.05, 0.05, 11.5, 11.4, 11.3], "optB88-vdW": [0.06, 0.06, 11.3, 11.3, 11.2], "RPBE": [-0.01, 0.0, 12.1, 11.9, 11.8], "log10_prefactor": 11.8}]}]}, "competing_reactions": {"fastest_steps_of_each_reactant_and_ligand": {"Ni(PF3)4*": [{"step": "Ni(PF3)4* → Ni(PF3)4(g)", "rev-vdW-DF2": [0.5, 0.5, 12.2, 12.9, 13.1], "r²SCAN+rVV10": [0.57, 0.57, 11.5, 12.3, 12.9], "optB88-vdW": [0.68, 0.68, 10.3, 11.4, 12.1], "RPBE": [-0.2, 0.0, 13.0, 13.1, 13.1], "log10_prefactor": 17.3}, {"step": "Ni(PF3)4* → Ni(PF3)3* + PF3*", "values": "as above"}], "PF3*": [{"step": "PF3* → PF2* + F*", "note": "Its lowest proposed path had no saddle. Any further barrier is the height of a pose on that path over the lowest one. In DFT further bonds parted beyond its top.", "rev-vdW-DF2": [0.0, 13.0, 13.1, 13.1], "r²SCAN+rVV10": [-0.87, 0.0, 13.0, 13.1, 13.1], "optB88-vdW": [-0.78, 0.0, 13.0, 13.1, 13.1], "RPBE": [-0.94, 0.0, 13.0, 13.1, 13.1], "log10_prefactor": 13.1}, {"step": "PF3* → PF3(g)", "values": "as above"}], "C2H5*": [{"step": "C2H5* → C2H4* + H*", "values": "as above"}, {"step": "C2H5* → CH3CH* + H*", "rev-vdW-DF2": [0.01, 1.47, -1.6, 0.9, 2.6], "r²SCAN+rVV10": [0.05, 1.57, -2.6, 0.0, 1.9], "optB88-vdW": [-0.04, 1.52, -2.1, 0.5, 2.3], "RPBE": [0.02, 1.52, -2.1, 0.5, 2.3], "bonds_at_the_saddle": "C–H 1.72 Å", "log10_prefactor": 13.8}, {"step": "C2H5* → CH2* + CH3*", "rev-vdW-DF2": [-0.41, 1.93, -6.6, -3.1, -0.6], "r²SCAN+rVV10": [-0.44, 2.04, -7.7, -4.0, -1.4], "optB88-vdW": [-0.47, 1.93, -6.5, -3.1, -0.6], "RPBE": [-0.45, 1.94, -6.7, -3.2, -0.7], "bonds_at_the_saddle": "C–C 2.23 Å", "log10_prefactor": 13.9}]}, "the_precursor_alone": {"about": "One dose and purge of the precursor on the clean face at 400 °C, in rev-vdW-DF2's simulation.", "gases_given_off_less_taken_up_per_nm2": {"Ni(PF3)4(g)": -0.068, "AlF(g)": 0.053}, "left_on_each_nm2": {"F*": 0.76, "Al*": 0.39, "P*": 0.27}, "one_of_its_routes": "4 Ni2Al3(s) + Ni(PF3)4(g) → 3 Ni3Al4(s) + 12 F* + 4 P*", "steps": [{"step": "Ni(PF3)4(g) → Ni(PF3)4*", "values": "as above"}, {"step": "Ni(PF3)4* → Ni(PF3)3* + PF3*", "values": "as above"}, {"step": "Ni(PF3)3* → Ni(PF3)2* + PF3*", "values": "as above"}, {"step": "Ni(PF3)2* → Ni(PF3)* + PF3*", "values": "as above"}, {"step": "Ni(PF3)* → Ni* + PF3*", "values": "as above"}, {"step": "PF3* → PF2* + F*", "times": "4", "values": "as above"}, {"step": "PF2* → PF* + F*", "times": "4", "note": "Its lowest proposed path had no saddle. Any further barrier is the height of a pose on that path over the lowest one. In DFT further bonds parted beyond its top.", "rev-vdW-DF2": [-2.06, 0.0, 13.0, 13.1, 13.1], "r²SCAN+rVV10": [-2.21, 0.0, 13.0, 13.1, 13.1], "optB88-vdW": [-2.06, 0.0, 13.0, 13.1, 13.1], "RPBE": [-2.09, 0.0, 13.0, 13.1, 13.1], "log10_prefactor": 13.1}, {"step": "PF* → F* + P*", "times": "4", "rev-vdW-DF2": [-2.32, 0.39, 8.6, 9.3, 9.8], "r²SCAN+rVV10": [-2.53, 0.47, 7.8, 8.7, 9.3], "optB88-vdW": [-2.42, 0.35, 9.0, 9.7, 10.1], "RPBE": [-2.19, 0.46, 7.9, 8.7, 9.3], "bonds_at_the_saddle": "F–P 1.80 Å", "log10_prefactor": 12.8}, {"step": "Ni* → Ni(s)", "values": "as above"}, {"step": "3 Ni2Al3(s) → 2 Ni3Al4(s) + Al*", "times": "3/2", "reaction_energy_eV": {"rev-vdW-DF2": 0.41, "r²SCAN+rVV10": 0.43, "optB88-vdW": 0.48, "RPBE": 0.31}}, {"step": "2/3 Ni(s) + Al* → 1/3 Ni2Al3(s)", "times": "3/2", "values": "as above"}]}, "by_thermodynamics": {"about": "Each reactant's most favourable overall reaction by itself or with the film, whatever its rate, among the calculated solids and this network's gases, by rev-vdW-DF2's free energy at 300 °C.", "Ni(PF3)4": {"reaction": "9 Ni2Al3(s) + Ni(PF3)4(g) → 4 AlF3(s) + 19 NiAl(s) + 4 AlP(s)", "electronic energy, and free energy at 200, 300 and 400 °C with each gas at 1 bar, in eV": {"rev-vdW-DF2": [-21.88, -20.61, -20.35, -20.09], "r²SCAN+rVV10": [-24.06, -22.79, -22.53, -22.26], "optB88-vdW": [-23.24, -21.97, -21.71, -21.44], "RPBE": [-17.87, -16.6, -16.34, -16.07]}, "agreement": "The functionals agree on the sign at 300 °C, where they differ by up to 6.19 eV, or 31% of its mean size."}, "Al(C2H5)3": {"reaction": "Al(C2H5)3(g) → 1/4 Al4C3(s) + 3/2 C(s) + 15/4 CH4(g)", "electronic energy, and free energy at 200, 300 and 400 °C with each gas at 1 bar, in eV": {"rev-vdW-DF2": [-2.5, -4.0, -4.27, -4.53], "r²SCAN+rVV10": [-2.67, -4.17, -4.44, -4.7], "optB88-vdW": [-2.47, -3.97, -4.24, -4.5], "RPBE": [-2.22, -3.72, -3.99, -4.25]}, "agreement": "The functionals agree on the sign at 300 °C, where they differ by up to 0.45 eV, or 11% of its mean size."}}, "decomposition_in_the_gas": {"method": "Single points in Gaussian bases in our DFT code, on PBE0-D3(BJ) structures, for the single steps that a search with the learned potential OrbMol-v2 found likeliest. Saddles have transition-state theory's rates, and bonds that break without one a ceiling, from rejoining at every collision. The rates are for 10 Pa of the vapour in 100 Pa of N2, and are forward ones alone, so less is lost where the products rejoin. Surfaces, chains and routes of several steps aren't counted, and can be far faster. Against 5 measured rates of silanes' and aluminium alkyls' eliminations at high pressure, the rates were off by a mean factor of 18.1 in ωB97M-V, 19.8 in PBE0-D3(BJ) and 86.0 in r²SCAN-D4. As free-energy barriers, in ωB97M-V, 8 differences between them of over 0.2 eV (0.68 on average) were 29% off, and 100% had the right sign. So ωB97M-V missed our pass mark (tenfold, with differences under 50% off and 85% right in sign). No transition metal's rate was checked, nor the slowing at low pressure. These rates aren't in the simulation.", "Ni(PF3)4": {"fastest_at_400_°C": "Ni(PF3)4 → Ni(PF3)3 + PF3", "log10 of a ceiling on the calculated channels' forward rate per second at 200, 300 and 400 °C": {"ωB97M-V": [4.4, 6.3, 6.7], "PBE0-D3(BJ)": [3.4, 6.0, 6.6], "r²SCAN-D4": [0.8, 4.1, 6.1], "ωB97M(2)": [-0.8, 2.8, 5.3], "CCSD(T)": [2.4, 5.4, 6.5]}}, "Al(C2H5)3": {"fastest_at_400_°C": "Al(C2H5)3 → AlH(C2H5)2 + C2H4", "log10 of the calculated channels' forward rate per second at 200, 300 and 400 °C": {"ωB97M-V": [-1.5, 1.0, 2.8], "PBE0-D3(BJ)": [-0.8, 1.6, 3.3], "r²SCAN-D4": [0.5, 2.6, 4.2], "ωB97M(2)": [-2.0, 0.6, 2.4], "CCSD(T)": [-1.8, 0.8, 2.6]}}}}, "simulated_growth": {"about": "Simulated every 25 °C. Growth is the metal's atoms a nm² in the last cycle, and counts from 0.15. It's unlimited, as in chemical vapour deposition, if it's over 30 or if a dose of the precursor by itself still deposits over a quarter as much after 200 to 1,900 s of it, on the shared steps, which lack any traps or routes that this cycle's add. That deposit may then still be changing, by tenfold or more. What one reactant deposits otherwise is named at about that share, and etching is a net loss of the metal. Such rates assume an endless supply of gas. Self-limited growth needn't be saturated, since the cycle may clear the residues that stop a reactant by itself. A window is where growth is self-limited, the metal's share of the deposit is within 9 at.% of the film's, the precursor doesn't go on depositing with its residues, and no foreign solid is named. One is named only if it's favoured at the end of every dose (in unlimited growth, of the precursor's), among the elements and the incomplete set of compounds, nearly all binary, that were calculated. The face also has to hold over one atom a nm² of each of its foreign elements, even if only in whole ligands, so a solid may be favoured within a window too. Of several, the one that gains most for each of its atoms is named, though another may be more stable. All four functionals put every checked deposition from a halide, a carbonyl or RuO4 too far uphill, by about half of its enthalpy's mean size, so a lack of growth, or etching, may be false even where they agree.", "rev-vdW-DF2": {"outcomes": {"50 to 100 °C": "no growth of Ni2Al3", "125 to 275 °C": "the cycles deposit an excess of the co-reactant's metal, with solid Al4C3 favoured; the co-reactant by itself, from the clean face, goes on depositing its own metal", "300 to 650 °C": "the cycles deposit an excess of the co-reactant's metal, with solid C favoured; the co-reactant by itself, from the clean face, goes on depositing its own metal"}, "°C": [100, 150, 200, 250, 300, 350, 400], "Ni in a cycle": [0, 0, 0, 0, 0, 0, 0], "Al in a cycle": [0.034, 3.3, 3.8, 50, 120, 85, 110], "Ni from the precursor alone": [0, 0, 0, 0, 0, 0, 0], "atoms from Al(C2H5)3 alone, in one dose after a long exposure of the clean face": [0.1, 4.1, 3.4, 52, 41, 25, 110], "still_changing_in_the_last_cycle": "100, 150 to 200, 275 to 400 and 650 °C", "at_100_°C_where_the_cycles_give_no_growth": {"left_on_each_nm2": {"Al*": 6.5, "Al(C2H5)*": 4.6, "C2H5*": 4.1, "H*": 0.68}}}, "r²SCAN+rVV10": {"outcomes": {"50 to 125 °C": "no growth of Ni2Al3", "150 °C": "no growth of Ni2Al3, with solid Al4C3 favoured; the co-reactant by itself, from the clean face, goes on depositing its own metal", "175 °C": "the cycles deposit an excess of the co-reactant's metal, with solid Al4C3 favoured; the co-reactant by itself, from the clean face, goes on depositing its own metal", "200 °C": "the cycles deposit an excess of the co-reactant's metal, with solid Al4C3 favoured", "225 °C": "no growth of Ni2Al3, with solid Al4C3 favoured; the co-reactant by itself, from the clean face, goes on depositing its own metal", "250 to 275 °C": "the cycles deposit an excess of the co-reactant's metal, with solid Al4C3 favoured; the co-reactant by itself, from the clean face, goes on depositing its own metal", "300 to 650 °C": "the cycles deposit an excess of the co-reactant's metal, with solid C favoured; the co-reactant by itself, from the clean face, goes on depositing its own metal"}, "°C": [100, 150, 200, 250, 300, 350, 400], "Ni in a cycle": [0, 0, 0, 0, 0, 0, 0], "Al in a cycle": [0, 0.38, 1.3, 1.5, 3.7, 6.6, 15], "Ni from the precursor alone": [0, 0, 0, 0, 0, 0, 0], "atoms from Al(C2H5)3 alone, in one dose after a long exposure of the clean face": [0, 0.26, 0.098, 1.5, 1.1, 3.2, 9.6], "still_changing_in_the_last_cycle": "125, 200 and 275 to 425 °C", "at_225_°C_where_the_cycles_give_no_growth": {"left_on_each_nm2": {"Al*": 6.2, "Al(C2H5)*": 4.5, "CH3C*": 2.8, "CH*": 0.66}}}, "optB88-vdW": {"outcomes": {"50 to 100 °C": "no growth of Ni2Al3", "125 °C": "no growth of Ni2Al3, with solid Al4C3 favoured; the co-reactant by itself, from the clean face, goes on depositing its own metal", "150 to 300 °C": "the cycles deposit an excess of the co-reactant's metal, with solid Al4C3 favoured; the co-reactant by itself, from the clean face, goes on depositing its own metal", "325 to 575 °C": "the cycles deposit an excess of the co-reactant's metal, with solid C favoured; the co-reactant by itself, from the clean face, goes on depositing its own metal", "600 to 650 °C": "the cycles deposit an excess of the co-reactant's metal, with solid AlP favoured; the co-reactant by itself, from the clean face, goes on depositing its own metal"}, "°C": [100, 150, 200, 250, 300, 350, 400], "Ni in a cycle": [0, 0, 0, 0, 0, 0, 0], "Al in a cycle": [0.02, 2.6, 5.4, 82, 190, 63, 130], "Ni from the precursor alone": [0, 0, 0, 0, 0, 0, -0.016], "atoms from Al(C2H5)3 alone, in one dose after a long exposure of the clean face": [0.082, 3.7, 6.3, 89, 40, 54, 230], "still_changing_in_the_last_cycle": "100, 150 to 175, 250 to 400 and 525 to 650 °C", "at_125_°C_where_the_cycles_give_no_growth": {"left_on_each_nm2": {"Al*": 8.9, "Al(C2H5)*": 4.5, "C2H5*": 2.7, "H*": 1.1}, "most_limiting_step": "The face is still slowly filling with P, of which the doses remove less than they bring."}}, "RPBE": {"outcomes": {"50 to 100 °C": "no growth of Ni2Al3", "125 °C": "no growth of Ni2Al3; the co-reactant by itself, from the clean face, goes on depositing its own metal", "150 to 200 °C": "the cycles deposit an excess of the co-reactant's metal; the co-reactant by itself, from the clean face, goes on depositing its own metal", "225 to 325 °C": "the cycles deposit an excess of the co-reactant's metal, with solid Al4C3 favoured; the co-reactant by itself, from the clean face, goes on depositing its own metal", "350 to 650 °C": "the cycles deposit an excess of the co-reactant's metal, with solid C favoured; the co-reactant by itself, from the clean face, goes on depositing its own metal"}, "°C": [100, 150, 200, 250, 300, 350, 400], "Ni in a cycle": [0, 0, 0, 0, 0, 0, 0], "Al in a cycle": [0.0073, 1.3, 12, 91, 240, 22, 1.6], "Ni from the precursor alone": [0, 0, 0, 0, 0, 0, 0], "atoms from Al(C2H5)3 alone, in one dose after a long exposure of the clean face": [0, 1.1, 2.8, 27, 1.5, 0.35, 0.98], "still_changing_in_the_last_cycle": "125 and 175 to 400 °C", "at_125_°C_where_the_cycles_give_no_growth": {"left_on_each_nm2": {"Al*": 12, "Al(C2H5)*": 4.0, "C2H5*": 1.9, "H*": 0.33}}}, "rev-vdW-DF2, if every adsorbate crowds every other": {"50 to 125 °C": "no growth of Ni2Al3", "150 to 175 °C": "no growth of Ni2Al3, with solid Al4C3 favoured", "200 to 250 °C": "the cycles deposit an excess of the co-reactant's metal, with solid Al4C3 favoured; the co-reactant by itself, from the clean face, goes on depositing its own metal", "275 to 650 °C": "the cycles deposit an excess of the co-reactant's metal, with solid C favoured; the co-reactant by itself, from the clean face, goes on depositing its own metal"}}, "one_simulated_cycle": {"about": "Cycle 100 of rev-vdW-DF2's simulation at 400 °C, on each nm². Only the largest amounts are given.", "doses": [{"dose": "Ni(PF3)4", "gases_given_off_less_taken_up": {"H2(g)": 0.072, "C2H4(g)": 0.014}, "left_after_its_purge": {"Al*": 12, "CH*": 3.6, "P*": 0.28, "C*": 0.28}, "change_in_solids": {"Al(s)": 0.052}}, {"dose": "Al(C2H5)3", "gases_given_off_less_taken_up": {"C2H4(g)": 320, "H2(g)": 160, "Al(C2H5)3(g)": -110, "C2H6(g)": 0.85, "C2H2(g)": 0.57}, "left_after_its_purge": {"Al*": 12, "CH*": 3.8, "P*": 0.28, "C*": 0.15}, "change_in_solids": {"Al(s)": 110}}]}, "simulated_window_up_to_400_°C": {"rev-vdW-DF2": "none", "r²SCAN+rVV10": "none", "optB88-vdW": "none", "RPBE": "none", "agreement": "No functional has one.", "rev-vdW-DF2, if every adsorbate crowds every other": "none"}}